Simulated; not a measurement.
{"subject": "Diffusion of one Mn adatom on Au(111) under 3% of biaxial compression", "series": ["Adatoms on Au(111) under 3% of biaxial compression, in which the adatom changes", "Mn adatoms on Au(111), under strain, in which the biaxial strain changes"], "substrate": "The cell has Au₆₄ and one adatom, in 11.25 × 11.25 Å at 60°, and is 22.6 Å high. It was cut from the fcc crystal (a = 4.101 Å in r²SCAN+rVV10), with close-packed rows along x, and its lowest 32 atoms are held. The clean slab was relaxed in each semilocal method, also from one random shake, which found nothing lower by over 0.02 eV. No other reconstruction was tried, whatever the real face does.", "method": {"r²SCAN+rVV10": "Plane-wave PAW in the DFT code, with a cutoff of 510 eV (the middle of a smooth one), 3 × 3 k-points centred on Γ, Gaussian smearing of 0.15 eV extrapolated to zero, and a dipole correction. Spin is collinear, with a free moment. Each site and saddle is converged to 0.03 eV/Å on DFT's own forces, and each saddle's DFT curvature along its path is negative or nearly zero, unless a doubt says otherwise. Forces had an SCF tolerance of 1e-6 eV an atom, which is looser than the default. Each energy had the default, and the program's search for lower electronic states.", "PBEsol": "Converged in the same way at its own lattice constant (-0.4%), with a cutoff of 420 eV. Its points began at r²SCAN+rVV10's, and it had no search of its own for other sites or paths.", "RPBE": "Converged in the same way at its own lattice constant (+2.4%), with a cutoff of 420 eV. Its points began at r²SCAN+rVV10's, and it had no search of its own for other sites or paths.", "search": "The learned potential PET-OMat-S v1.0.0, corrected to this case's 17 r²SCAN+rVV10 points, proposed the structures. From 6 unlike places it found 2 sites and traced 1 path between sites, and 4 exchanges with one surface atom, of which DFT followed the lowest if it came within about 0.6 eV of the hops. Every energy here is DFT's, but which sites a saddle joins, and the stability of each point in other directions, rest on that corrected potential. An exchange that DFT didn't follow can still end far below the adatom's lowest site.", "left_out": "The energies have no zero-point or thermal part, and no spin–orbit coupling. The cell is neutral, and the surface has no defects but those named."}, "known_errors": ["No measurement on a strained, capped, alloyed or partly covered metal was compared. Against 87 measured barriers on flat faces, mostly of metals, r²SCAN+rVV10's median error is 26% (0.08 eV), more often too high than too low, which misses our mark of 20%. Between cases that share an adatom or a substrate and differ by over 0.1 eV, it has the right order in 169 of 186 pairs, with a mean error of 47% of the mean difference. The measurements have errors too, and those of different laboratories sometimes differ severalfold. On the 67 that all three have, the median errors are 25% in r²SCAN+rVV10, 26% in PBEsol and 19% in RPBE.", "Against 26 measured adsorption energies of metal atoms, nearly all on metals, r²SCAN+rVV10's median error is 26% (0.53 eV; always guessing the measured median gives 15%), and it binds too strongly in 21. That misses our mark of 10%.", "A harder search from other starts, begun on another potential, was made for 24 random cases of this sort. It changed none of 31 barriers by over 0.03 eV, and 2 more had a value in only one of the searches. Rearranged structures are only met by chance, and it met one over 0.1 eV below the usual search's lowest in 1 of those cases. In one its lowest site was 1.6 eV (20%) higher.", "In 15 random cases on flat metals, two more layers with a finer k-mesh and more vacuum changed barriers by a mean of 0.01 eV (2% of their mean size) and at most 0.03 eV, and adsorption energies by a mean of 0.04 eV (1% or less of their mean size) and at most 0.14 eV. In 1 case the larger cell gave no barrier. In one more the two cells' lowest sites were unlike structures, 2.8 eV apart.", "In 11 random cases on flat metals, a wider cell changed barriers by a mean of 0.01 eV (3% of their mean size) and at most 0.07 eV, and adsorption energies by a mean of 0.04 eV (1% of their mean size) and at most 0.11 eV. In one more the two cells' lowest sites were unlike structures, 1.1 eV apart."], "meanings": "An adsorption energy is from the clean slab and the free atom, and is negative where the atom binds. A barrier for hopping is the highest saddle on the lowest route that was found from the adatom's lowest site to a copy of it, less that site's energy. A structure counts as rearranged, and not as a site, if an atom of the slab has left its place, or if the adatom lies over 2 Å below where it would touch the slab from above (by covalent radii).", "doubts": ["Some of these results are doubtful; see the notes after them."], "energies_eV": {"barrier for hopping, in the easiest direction": {"r²SCAN+rVV10": 0.045, "PBEsol": 0.064, "RPBE": 0.021}, "adsorption energy": {"r²SCAN+rVV10": -2.967, "PBEsol": -3.02, "RPBE": -2.286}}, "not_found": ["The adsorption energy in the rearranged structure isn't given in r²SCAN+rVV10, as a structure that it uses has a whole endless row of the surface slid along, which only so small a cell allows."], "agreement_between_methods": ["The barrier for hopping spans 0.043 eV among these 3 methods, or 99% of their mean size.", "The adsorption energy spans 0.734 eV among these 3 methods, or 27% of their mean size.", "They agree on the sign of each energy that more than one of them gives."], "rates_per_second": {"about": "At 25, 100, 250 and 400 °C, for crossing one copy of that saddle from the site that its barrier counts from, by transition-state theory with no tunnelling or recrossing. Every method takes r²SCAN+rVV10's prefactors, which treat the adatom alone, on a held slab, as a quantum harmonic oscillator. The prefactors haven't been checked against measurements, and an error of 0.1 eV in a barrier changes a rate 49-fold at 25 °C and 5.6-fold at 400 °C.", "hopping, in the easiest direction": {"prefactor": "2.4e12, 2.4e12, 2.4e12, 2.4e12 (from vibrations of 3.1, 3.1 and 5.7 THz at the site, and 4.0 and 5.8 THz across the saddle)", "note": "The barrier is under 3 kT from 25 °C in r²SCAN+rVV10, PBEsol and RPBE. The motion is then no longer by separate hops, and the rate is only a scale.", "r²SCAN+rVV10": "4.1e11, 5.8e11, 8.7e11, 1.1e12", "PBEsol": "2.0e11, 3.2e11, 5.7e11, 7.8e11", "RPBE": "1.0e12, 1.2e12, 1.5e12, 1.6e12", "fastest_over_slowest": "5.3, 3.8, 2.6, 2.1"}}, "routes_in_r²SCAN+rVV10": {"barrier for hopping, in the easiest direction": "Routes of this height span the whole plane. On the corrected potential one of them has 2 moves, of 1.6 and 1.6 Å, and advances by (1.4, -2.4) Å."}, "sites_and_saddles_in_r²SCAN+rVV10": {"lowest site": {"place": "an fcc hollow (above no atom of the second layer)", "nearest_neighbours_A": "1 Au at 2.58, 2 Au at 2.59", "height_over_the_clean_slab's_outermost_atom_A": 1.98, "most_displaced_atom_of_the_slab": "Au, by 0.06 Å", "adatom's_Bader_charge_e": 0.87, "adatom's_Hirshfeld_moment_muB": 4.9, "cell's_moment_muB": 4.62, "change_in_the_work_function_eV": -0.77, "atoms_around_the_adatom_A": "Mn 0.00 0.00 0.00; Au 1.45 -0.84 -1.97; Au -0.01 1.68 -1.96; Au -1.46 -0.84 -1.96; Au 2.81 1.63 -1.92; Au -0.01 -3.25 -1.92; Au -2.83 1.63 -1.93"}, "saddle of the hop": {"energy_over_the_lowest_site_eV": 0.045, "place": "a bridge", "nearest_neighbours_A": "2 Au at 2.54, 1 Au at 2.80, 1 Au at 3.02", "height_over_the_clean_slab's_outermost_atom_A": 1.92, "most_displaced_atom_of_the_slab": "Au, by 0.25 Å", "adatom's_Bader_charge_e": 0.89, "adatom's_Hirshfeld_moment_muB": 4.87, "cell's_moment_muB": 4.61, "change_in_the_work_function_eV": -0.75, "adatom's_rough_share_of_the_motion_along_the_path": 0.86, "atoms_around_the_adatom_A": "Mn 0.00 0.00 0.00; Au -1.52 0.16 -2.02; Au 1.52 0.16 -2.02; Au 0.00 -2.23 -1.68; Au 0.00 2.52 -1.68; Au -2.83 -2.31 -1.87; Au 2.83 -2.31 -1.87"}, "other site 1": {"energy_over_the_lowest_site_eV": 0.019, "place": "an hcp hollow (above an atom of the second layer)", "nearest_neighbours_A": "3 Au at 2.59", "height_over_the_clean_slab's_outermost_atom_A": 1.98, "most_displaced_atom_of_the_slab": "Au, by 0.07 Å", "adatom's_Bader_charge_e": 0.87, "adatom's_Hirshfeld_moment_muB": 4.9, "cell's_moment_muB": 4.58, "change_in_the_work_function_eV": -0.77, "atoms_around_the_adatom_A": "Mn 0.00 0.00 0.00; Au 1.45 0.84 -1.97; Au -1.47 0.83 -1.96; Au -0.01 -1.69 -1.96; Au -0.01 3.25 -1.92; Au 2.81 -1.63 -1.92; Au -2.83 -1.63 -1.92"}, "rearranged structure": {"energy_over_the_lowest_site_eV": -0.036, "nearest_neighbours_A": "2 Au at 2.58, 1 Au at 2.59", "height_over_the_clean_slab's_outermost_atom_A": 1.99, "most_displaced_atom_of_the_slab": "Au, by 1.69 Å, with its neighbours 1 Mn at 2.59, 2 Au at 2.78, 2 Au at 2.82, 2 Au at 2.92, 1 Au at 2.98, 2 Au at 3.04 Å", "adatom's_Bader_charge_e": 0.87, "adatom's_Hirshfeld_moment_muB": 4.89, "cell's_moment_muB": 4.7, "change_in_the_work_function_eV": -0.75, "atoms_around_the_adatom_A": "Mn 0.00 0.00 0.00; Au 1.45 0.84 -1.96; Au -0.01 -1.69 -1.96; Au -1.47 0.84 -1.95; Au 2.81 -1.63 -1.90; Au -0.01 3.25 -1.90; Au -2.83 -1.63 -1.90"}}, "clean_surface": {"work_function_eV": {"r²SCAN+rVV10": 5.29, "PBEsol": 5.27, "RPBE": 5.06}, "top_layer's_d_band_centre_from_the_Fermi_level_eV": {"r²SCAN+rVV10": {"Au": -3.7}}}, "free_atom": {"moment_muB": {"r²SCAN+rVV10": 5.0, "PBEsol": 5.0, "RPBE": 5.0}}, "notes_on_the_results": {"doubts": ["The search met a structure in which the atom has gone beneath the surface, or displaced or reacted with its atoms, and which is 0.04 eV lower in r²SCAN+rVV10. So any barriers are those of a metastable adatom, and the barrier to that structure, which wasn't calculated, may be lower.", "At the rearranged structure an atom far from the adatom has moved by 1.6 Å, so its energy probably depends on the cell's size."]}, "run_times": ["r²SCAN+rVV10 relaxation of a bulk metal in the DFT code (1 atoms): 8 s on 8 vCPUs (AMD EPYC).", "r²SCAN+rVV10 relaxation of a clean slab (64 atoms): 347 s on 16 vCPUs (AMD EPYC).", "search for sites and paths on the learned potential PET-OMat-S v1.0.0 (65 atoms): 205 s on 8 vCPUs (AMD EPYC).", "r²SCAN+rVV10 single points that steer the search in the DFT code, 6 runs (65 atoms): 14 to 19 s each on one H100.", "search for sites and paths on the learned potential PET-OMat-S v1.0.0, corrected to the DFT points so far, 3 runs (65 atoms): 97 to 138 s each on 8 vCPUs (AMD EPYC, Intel Xeon).", "r²SCAN+rVV10 points that settle a minimum, and its search for lower states, in the DFT code, 3 runs (65 atoms): 33 to 38 s each on one H100.", "r²SCAN+rVV10 points that settle a saddle, and its search for lower states, in the DFT code (65 atoms): 44 s on one H100.", "r²SCAN+rVV10 single point of a clean slab, with the search for lower states, in the DFT code (64 atoms): 465 s on 16 vCPUs (AMD EPYC).", "r²SCAN+rVV10 states of a free atom in the DFT code (1 atoms): 39 s on 8 vCPUs (AMD EPYC).", "r²SCAN+rVV10 single points for the adatom's vibrations in the DFT code, 2 runs (65 atoms): 38 to 44 s each on one H100.", "PBEsol relaxation of a bulk metal in the DFT code (1 atoms): 7 s on 8 vCPUs (AMD EPYC).", "PBEsol relaxation of a clean slab, 2 runs (64 atoms): 80 to 748 s each on 16 vCPUs (Intel Xeon).", "PBEsol single point of a clean slab, with the search for lower states, in the DFT code (64 atoms): 280 s on 16 vCPUs (AMD EPYC).", "PBEsol states of a free atom in the DFT code (1 atoms): 10 s on 8 vCPUs (AMD EPYC).", "PBEsol points that settle a minimum, and its search for lower states, in the DFT code, 2 runs (65 atoms): 26 to 29 s each on one H100.", "PBEsol points that settle a saddle, and its search for lower states, in the DFT code (65 atoms): 38 s on one H100.", "RPBE relaxation of a bulk metal in the DFT code (1 atoms): 7 s on 8 vCPUs (AMD EPYC).", "RPBE relaxation of a clean slab, 2 runs (64 atoms): 30 to 313 s each on 16 vCPUs (Intel Xeon).", "RPBE single point of a clean slab, with the search for lower states, in the DFT code (64 atoms): 246 s on 16 vCPUs (Intel Xeon).", "RPBE states of a free atom in the DFT code (1 atoms): 13 s on 8 vCPUs (AMD EPYC).", "RPBE points that settle a minimum, and its search for lower states, in the DFT code, 2 runs (65 atoms): 27 to 32 s each on one H100.", "RPBE points that settle a saddle, and its search for lower states, in the DFT code (65 atoms): 32 s on one H100."]}